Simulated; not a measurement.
{"formula": "SrMn2(P2O7)2", "space_group": "P-1", "property": "effective masses", "method": {"name": "r²SCAN+U without spin–orbit coupling or phonons, as the bare bands' conductivity masses, averaged over each edge's carriers at 300 K", "program": "The DFT code and BoltzTraP2 26.3.1"}, "notes": ["A carrier's mass is the harmonic mean over directions.", "The distance to the next band is the least at one k-point, among the states within 0.1 eV of the edge.", "The moments are held in their order, which a real crystal may have lost at 300 K. Another order, even of nearly the same energy, can halve or double a heavy mass.", "Values are capped at 50 mₑ. A heavier mass is only rough, and the interpolation's noise can make it far too light.", "These masses can depend strongly on the U, and with the same U two codes differed by a quarter in one of our tests. Real carriers in such a crystal may hop as small polarons, which are left out.", "The remaining notes are on the crystal's structure and ground state.", "In our tests on oxides, the gap in r²SCAN with a U missed measured ones by 0.5 eV on average, and was about as often too wide as too narrow.", "r²SCAN+U can choose the wrong magnetic order, or give one to a crystal that really has none."], "caution": "Some of these results are doubtful; see the notes after them.", "structure": {"cell": {"a": 4.778, "b": 7.194, "c": 7.952, "alpha": 87.02, "beta": 85.25, "gamma": 71.01}, "sites": [["Sr", "1a", 0, 0, 0], ["Mn", "1b", 0, 0, 0.5], ["Mn", "1e", 0.5, 0.5, 0], ["P", "2i", 0.0285, 0.3776, 0.241], ["P", "2i", 0.3933, 0.2249, 0.7042], ["O", "2i", 0.0975, 0.1877, 0.342], ["O", "2i", 0.1162, 0.6459, 0.9195], ["O", "2i", 0.1875, 0.1025, 0.7122], ["O", "2i", 0.2005, 0.4503, 0.6556], ["O", "2i", 0.3116, 0.428, 0.1991], ["O", "2i", 0.3731, 0.8161, 0.4424], ["O", "2i", 0.4882, 0.7757, 0.1228]], "relaxed_in": "r²SCAN+U (U = 1.7 eV on Mn)", "starting_structure": "a guess, made by putting other elements into another crystal's structure, and relaxing or resizing it with learned potentials"}, "values": {"electron_mass_mₑ": 2.6, "electron_masses_by_direction_mₑ": {"at 42° from the normal to the ab plane": 0.94, "at 16° from a": 8.9, "at 41° from the normal to the ac plane": "over 50"}, "electron_density_of_states_mass_mₑ": 4.9, "effective_density_of_conduction_states_at_300_K_per_cm3": 2.7e+20, "distance_to_the_next_conduction_band_of_its_spin_eV": 0.38, "hole_mass_mₑ": 17, "hole_masses_by_direction_mₑ": {"at 5° from a": 6.7, "at 32° from c": "over 50", "at 31° from the normal to the ac plane": "over 50"}, "hole_density_of_states_mass_mₑ": 9.3, "effective_density_of_valence_states_at_300_K_per_cm3": 7.1e+20, "distance_to_the_next_valence_band_of_its_spin_eV": 0.12}, "ground_state": {"method": "r²SCAN+U", "program": "dft", "energy_above_hull_meV_per_atom": 0, "magnetic_order": "antiferromagnetic"}, "notes_on_the_results": {"notes": ["Electrons: 0.94 mₑ at 42° from the normal to the ab plane, 8.91 at 16° from a and 1800 at 41° from the normal to the ac plane, with a harmonic mean of 2.55. Their density-of-states mass, with all bands and valleys, is 4.92 mₑ. At the edge's own wavevector, the next band of its spin lies 0.68 eV higher. Among the states within 0.1 eV of the edge, that vertical distance falls to about 0.38 eV.", "Holes: 6.70 mₑ at 5° from a, 53 at 32° from c and 110 at 31° from the normal to the ac plane, with a harmonic mean of 16.9. Their density-of-states mass, with all bands and valleys, is 9.31 mₑ. At the edge's own wavevector, the next band of its spin lies 0.24 eV lower. Among the states within 0.1 eV of the edge, that vertical distance falls to about 0.12 eV.", "The gap of these bands, 1.61 eV, is well under HSE06's, 3.18, but HSE06 can overstate the gaps of such compounds, so either may be the nearer.", "The magnetic cell is twice as large as the crystal's primitive cell. That folds the bands, so the next band can be the same one, brought from another wavevector."], "on_the_method": {"known_error": "We have no test on magnets or on bands as narrow as its holes', whose masses depend strongly on the functional and the U, and whose real carriers often hop as small polarons."}}, "run_times": {"this_property": ["r²SCAN+U single point with band energies, 5 runs (42 atoms, 84 k-points, spin-polarised): from 79 s (bands at 55 k-points) to 4.8 min (bands at 320 k-points) on 16 vCPUs, summing to 18 min.", "BoltzTraP2, band interpolation and Boltzmann transport (42 atoms, 8 bands, 568 irreducible k-points): 8 s on 4 vCPUs (AMD EPYC).", "Together these used 4.9 vCPU-hours."]}}